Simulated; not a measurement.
{"formula": "Ba3Si4P6", "space_group": "P2_1/m", "property": "point defect", "of": {"defect": "Ge on P's site", "site": ["P", "2e", 0.1036, 0.25, 0.413]}, "method": {"name": "HSE06 supercell at one k-point, with the atoms held where r²SCAN left them after a search in PBEsol, and corrected for its size", "program": "VASP 6.6.1, with our DFT code for the band gap and the permittivities, and pydefect 0.10.1 for the correction", "known_error": "Only two deep acceptors' levels were checked, which were 0.06 and 0.13 eV deeper than measured."}, "notes": ["Only the nearest neighbours are listed, so longer bonds may be left out."], "values": {"host_band_gap_eV": 1.08, "stable_charges": [0, -1], "transition_levels": [{"charges": "0/-1", "above_valence_band_eV": 0.69, "below_conduction_band_eV": 0.39}]}, "structure": {"cell": {"a": 7.548, "b": 7.334, "c": 11.597, "beta": 99.36}, "sites": [["Ba", "2e", 0.0016, 0.25, 0.0062], ["Ba", "2e", 0.4124, 0.25, 0.6481], ["Ba", "2e", 0.9083, 0.25, 0.6371], ["Si", "2e", 0.3228, 0.25, 0.2974], ["Si", "2e", 0.8261, 0.25, 0.2974], ["Si", "4f", 0.4773, 0.5785, 0.9097], ["P", "2e", 0.1036, 0.25, 0.413], ["P", "2e", 0.6031, 0.25, 0.4133], ["P", "4f", 0.2024, 0.5022, 0.8178], ["P", "4f", 0.2936, 0.0023, 0.1822]], "relaxed_in": "r²SCAN", "starting_structure": "a measured one from the Crystallography Open Database"}, "ground_state": {"method": "r²SCAN", "program": "our DFT code", "energy_above_hull_meV_per_atom": 0, "magnetic_order": "none"}, "notes_on_the_results": {"notes": ["Charges from +1 to −1 were calculated, in a supercell of 52 atoms whose images lie 10.5 Å apart. There, at one mean-value k-point, away from Γ, VASP relaxed eleven defect structures with PBEsol, and then, with r²SCAN, the best at each charge that the defect held. A relaxation stops, often at its first step in the second functional, once it is predicted to gain under 4 meV more in the first or 8 meV in the second, and that gain is counted. One that runs out of steps may have up to 50 meV left. The size correction (after Kumagai and Oba) uses a static permittivity of 15 to 92 by axis. Of three sites it is on the one that is lowest at a charge of −1, by 0.27 and 0.30 eV in PBEsol. Its other charges were started only there, and on another site its levels may differ. Of the four sites that P has, only three were calculated.", "VASP then ran HSE06 on four of the defect's structures and on the perfect cell, with the atoms held. Those are the states that were stable in r²SCAN or might become so, and the hybrid hasn't tested any other charge. The valence-band top is the perfect cell's highest level, moved by r²SCAN's step from its k-point to the true top, and the gap of 1.1 eV is HSE06's by our DFT code.", "As the Fermi level rises through the gap, the defect's charge goes from 0 to −1. (0/−1) lies 0.69 eV above the valence-band top and 0.39 eV below the conduction-band bottom. No positive state was found to be stable in the gap (though the crossing (+1/0) lies only 0.03 eV inside the valence band).", "Counting from the valence-band top, the study from r²SCAN's energies, in the same gap, has (+1/0) at 0.04 eV; (0/−1) at 0.70 eV.", "At a charge of −1, it has 2 Si at 2.39 Å, where P had 2 Si at 2.29 Å. At a charge of 0, with one unpaired electron and 64% of the atoms' spin on one Ge, it has 2 Si at 2.42 Å, where P had 2 Si at 2.29 Å.", "The remaining notes are on the crystal's structure and ground state.", "At its size, the gap in r²SCAN is typically 20 to 40% too narrow, by our tests, and can be under half the real one."]}, "run_times": {"this_property": ["Our DFT code, r²SCAN single point (26 atoms, 18 k-points): 10 s on 4 vCPUs (Intel Xeon 6975P-C).", "Our DFT code, HSE06 single point with band energies (26 atoms, 24 k-points, bands at 1 k-point): 2.7 min on 32 vCPUs (Intel Xeon).", "Our DFT code, r²SCAN single point with band energies (26 atoms, 32 k-points, bands at 4 k-points): 23 s on 4 vCPUs (Intel Xeon Platinum 8488C).", "Our DFT code, r²SCAN DFPT Γ-point phonons, permittivity and Born charges with their ground state (26 atoms, 60 k-points, further k-points of its own for the field's response): 5.7 min on 16 vCPUs (AMD EPYC).", "Our DFT code, r²SCAN DFPT Γ-point phonons with their ground state (26 atoms, 224 k-points): 13 s on one H100 GPU.", "pydefect, finite-size charge corrections, 36 runs: 2 to 4 s each on 4 vCPUs (AMD EPYC), summing to 1.8 min.", "Its runs, timed or not, include those on the perfect crystal, and the semilocal search for the defect's structures."]}}